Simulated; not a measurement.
{"formula": "LiBaLaS3", "space_group": "Pnma", "property": "spin–orbit splittings at the band edges", "method": {"name": "r²SCAN with spin–orbit coupling", "program": "dft", "known_error": "In our tests on 11 semiconductors with no atom heavier than tellurium, r²SCAN's split-off energies were typically 5% under the measured ones (in Carrier and Wei, arXiv:cond-mat/0403409), while its gaps are usually too narrow, and its spin splittings have had only one test against measurement (Sakano et al., arXiv:1205.3005)."}, "notes": ["The bands, and so the gap, were made self-consistent with spin–orbit coupling, with no atom moved.", "The crystal has an inversion, which with time reversal keeps every level twofold, so no band's spins are split.", "The remaining notes are on the crystal's structure and ground state.", "The gap in r²SCAN+rVV10 is typically 20 to 30% too narrow, by our tests."], "caution": "The crystal's structure or ground state is in some doubt; see the notes after the results.", "values": {"r²SCAN_gap_without_the_coupling_eV": 2.21, "r²SCAN_gap_with_the_coupling_eV": 2.18, "valence_top_at": "Γ", "conduction_bottom_at": "Γ", "valence_spin_splitting_meV": 0, "valence_spin_splitting_coefficient_α_eV_Å": 0, "conduction_spin_splitting_meV": 0, "conduction_spin_splitting_coefficient_α_eV_Å": 0}, "structure": {"cell": {"a": 11.392, "b": 4.325, "c": 11.675}, "sites": [["Li", "4c", 0.2505, 0.25, 0.2098], ["Ba", "4c", 0.3181, 0.25, 0.495], ["La", "4c", -0.0089, 0.25, 0.6788], ["S", "4c", 0.0485, 0.25, 0.1525], ["S", "4c", 0.2287, 0.25, 0.7935], ["S", "4c", 0.3883, 0.25, 0.0561]], "relaxed_in": "r²SCAN+rVV10", "starting_structure": "a calculated one from the Open Quantum Materials Database"}, "ground_state": {"method": "r²SCAN+rVV10", "program": "dft", "energy_above_hull_meV_per_atom": 0, "magnetic_order": "none"}, "notes_on_the_results": {"notes": ["Without the coupling, neither edge is a threefold level that lies clear of the other bands, so no split-off energy is given.", "The remaining notes are on the crystal's structure and ground state.", "The crystal's relaxation moved far from the starting structure.", "Learned potentials relaxed some other structures of this formula and put them higher, and DFT didn't calculate them, so one may still be lower."]}, "run_times": {"this_property": ["r²SCAN single point (24 atoms, 20 k-points): 19 s on 4 vCPUs (Intel Xeon).", "r²SCAN single point (24 atoms, 84 k-points): 18 s on 16 vCPUs (Intel Xeon).", "r²SCAN single point with band energies (24 atoms, 20 k-points, bands at 54 k-points): 23 s on 16 vCPUs (Intel Xeon).", "r²SCAN single point with band energies (24 atoms, 20 k-points, bands at 4 k-points): 17 s on 4 vCPUs (Intel Xeon).", "r²SCAN+SOC single point with band energies (24 atoms, 20 k-points, with a search for the band edges over many further k-points): 37 s on 16 vCPUs (Intel Xeon).", "Together these used 23 vCPU-minutes."]}}